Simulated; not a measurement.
{"formula": "Bi7Ta3O18", "space_group": "P1", "property": "point defect", "of": {"defect": "interstitial Ta"}, "method": {"name": "HSE06 supercell at one k-point, with the atoms held where r²SCAN left them after a search in PBEsol, and corrected for its size", "program": "VASP 6.6.1, with our DFT code for the band gap and the permittivities, and pydefect 0.10.1 for the correction", "known_error": "This sort of defect wasn't checked systematically, but donors' levels deeper than 0.1 eV were 0.3 eV from measured ones on average, and anion vacancies' 0.5 eV."}, "notes": ["Charges from +5 to −1 were calculated, in a supercell of 112 atoms whose images lie 10.1 Å apart. There, at one mean-value k-point, away from Γ, VASP relaxed 18 defect structures with PBEsol, and then, with r²SCAN, the best at each charge that the defect held. A relaxation stops, often at its first step in the second functional, once it is predicted to gain under 4 meV more in the first or 8 meV in the second, and that gain is counted. One that runs out of steps may have up to 50 meV left. The size correction (after Kumagai and Oba) uses a static permittivity of 36 to 100 by axis.", "Only its likeliest places were calculated, so a lower one may have been missed. Only the nearest neighbours are listed, so longer bonds may be left out.", "In such a compound of Bi and Ta, HSE06's gap may be too wide as well as too narrow, and the levels' depths err with it.", "The remaining notes are on the crystal's structure and ground state.", "With spin–orbit coupling a gap in r²SCAN is usually too narrow, so it needn't be nearer the real one than the gap without."], "caution": "Some of these results are doubtful; see the notes after them.", "values": {"host_band_gap_eV": 3.66, "stable_charges": null, "transition_levels": [{"charges": "+5/+3", "above_valence_band_eV": 2.87, "below_conduction_band_eV": 0.79}, {"charges": "+3/+1", "above_valence_band_eV": 2.91, "below_conduction_band_eV": 0.75}, {"charges": "+1/-1", "above_valence_band_eV": null, "below_conduction_band_eV": null}]}, "structure": {"cell": {"a": 6.655, "b": 7.613, "c": 16.687, "alpha": 103.15, "beta": 94.23, "gamma": 90.06}, "sites": [["Bi", "1a", 0, 0, 0], ["Bi", "1a", 0.0025, 0.4811, 0.9764], ["Bi", "1a", 0.132, 0.0336, 0.5845], ["Bi", "1a", 0.1297, 0.5413, 0.6197], ["Bi", "1a", 0.2998, 0.9045, 0.7992], ["Bi", "1a", 0.3573, 0.3889, 0.7959], ["Bi", "1a", 0.4681, 0.7556, 0.016], ["Bi", "1a", 0.4751, 0.2534, 0.0173], ["Bi", "1a", 0.6162, 0.8046, 0.616], ["Bi", "1a", 0.6292, 0.2927, 0.5884], ["Bi", "1a", 0.669, 0.0984, 0.2009], ["Bi", "1a", 0.7206, 0.5939, 0.1897], ["Bi", "1a", 0.9013, 0.7033, 0.4116], ["Bi", "1a", 0.9587, 0.2159, 0.4048], ["Ta", "1a", 0.1915, 0.8427, 0.188], ["Ta", "1a", 0.1952, 0.341, 0.1902], ["Ta", "1a", 0.418, 0.4611, 0.4167], ["Ta", "1a", 0.4237, 0.9566, 0.4119], ["Ta", "1a", 0.828, 0.6462, 0.7936], ["Ta", "1a", 0.8334, 0.1417, 0.7908], ["O", "1a", 0.1228, 0.579, 0.7598], ["O", "1a", 0.1276, 0.1781, 0.7781], ["O", "1a", 0.1179, 0.505, 0.434], ["O", "1a", 0.1239, 0.9272, 0.4443], ["O", "1a", 0.1348, 0.5978, 0.2007], ["O", "1a", 0.1625, 0.3143, 0.0606], ["O", "1a", 0.1655, 0.739, 0.0616], ["O", "1a", 0.2421, 0.0777, 0.1605], ["O", "1a", 0.2882, 0.8222, 0.6656], ["O", "1a", 0.303, 0.9275, 0.2993], ["O", "1a", 0.3086, 0.9812, 0.9652], ["O", "1a", 0.3179, 0.3677, 0.2978], ["O", "1a", 0.316, 0.4717, 0.9347], ["O", "1a", 0.333, 0.3243, 0.6473], ["O", "1a", 0.3575, 0.2192, 0.4375], ["O", "1a", 0.4568, 0.9779, 0.5372], ["O", "1a", 0.4601, 0.563, 0.5369], ["O", "1a", 0.4711, 0.6983, 0.3952], ["O", "1a", 0.4912, 0.3664, 0.156], ["O", "1a", 0.4913, 0.7872, 0.1577], ["O", "1a", 0.5472, 0.1005, 0.8026], ["O", "1a", 0.553, 0.7032, 0.8035], ["O", "1a", 0.6449, 0.0378, 0.0725], ["O", "1a", 0.6947, 0.0068, 0.4012], ["O", "1a", 0.6992, 0.4034, 0.4058], ["O", "1a", 0.7378, 0.5294, 0.0644], ["O", "1a", 0.7766, 0.5397, 0.6687], ["O", "1a", 0.7744, 0.1382, 0.6723], ["O", "1a", 0.798, 0.41, 0.8208], ["O", "1a", 0.8812, 0.7813, 0.5385], ["O", "1a", 0.8872, 0.8817, 0.764], ["O", "1a", 0.9038, 0.1604, 0.912], ["O", "1a", 0.9113, 0.8939, 0.197], ["O", "1a", 0.9153, 0.2987, 0.2016], ["O", "1a", 0.9311, 0.7474, 0.9066], ["O", "1a", 0.9693, 0.2572, 0.533]], "relaxed_in": "r²SCAN", "starting_structure": "a measured one from the Crystallography Open Database"}, "ground_state": {"method": "r²SCAN", "program": "our DFT code", "energy_above_hull_meV_per_atom": 3, "magnetic_order": "none"}, "notes_on_the_results": {"notes": ["VASP then ran HSE06 on eight of the defect's structures and on the perfect cell, with the atoms held. Those are the states that were stable in r²SCAN or might become so, and the hybrid hasn't tested any other charge. The valence-band top is the perfect cell's highest level, moved by r²SCAN's step from its k-point to the true top, and the gap of 3.7 eV is HSE06's by our DFT code. These values leave out spin–orbit coupling, which narrows the ground state's gap by 0.33 eV.", "The study in r²SCAN has these doubts. At a charge of −1, but for the move of the conduction-band bottom to HSE06's, electrons are bound hardly more deeply than in the perfect crystal, if at all, and may lie on the host. So that charge isn't counted. Whether a charge more negative than +1 is stable isn't known, since that turns on an energy that this method can't give. The hybrid ran only on its structures, so a level beside a charge of −1 isn't settled here either.", "As the Fermi level rises through the gap, the defect's charge seems to go from +5 to +3, then +1, then −1. (+5/+3) lies 2.87 eV above the valence-band top and 0.79 eV below the conduction-band bottom. It takes more than one electron at once (negative U), and there the charge +4 lies 0.21 eV higher. (+3/+1) lies 2.91 eV above the valence-band top and 0.75 eV below the conduction-band bottom. It takes more than one electron at once, but there the charge +2 lies 0.01 eV higher, so near that a negative U isn't shown. (+1/−1) isn't settled, and came out 3.06 eV above the valence-band top and 0.60 eV below the conduction-band bottom. It takes more than one electron at once, but there the charge 0 lies 0.08 eV higher, so near that a negative U isn't shown.", "Counting from the valence-band top, the study from r²SCAN's energies, in the same gap, has (+5/+3) at 2.86 eV; (+3/+1) at 2.91 eV; (+1/−1) at 3.00 eV. Not all of that study's levels are settled.", "At a charge of +3, it has 6 O at 1.95 to 2.10 Å, and one O atom has moved 1.1 Å towards it. At a charge of +1, it has 6 O at 1.97 to 2.13 Å, and one Bi atom has moved 1.2 Å away from it. At a charge of +5, it has 5 O at 1.88 to 2.00 Å, and 3 O atoms have moved 0.6 to 0.8 Å towards it. At a charge of −1, it has 6 O at 1.95 to 2.13 Å, and 2 O atoms have moved 1.0 to 1.1 Å off their sites.", "Where Ta has a partly filled d or f shell, its levels are less sure, since its structures and spins are r²SCAN's, and a hybrid too can misplace such a shell. At a charge of +5 the correction for the cell's size is 0.7 eV. It takes the charge as a point, and hasn't been tested here at so high a charge, so what rests on that state is less sure than usual.", "The remaining notes are on the crystal's structure and ground state.", "The ground state's band edges weren't searched for again with spin–orbit coupling, so its gap with that may be too wide.", "Without spin–orbit coupling, a wide gap in r²SCAN of an oxide of Bi is typically within about 10% of the measured edge of absorption."]}, "run_times": {"this_property": ["Our DFT code, r²SCAN single point (56 atoms, 12 k-points): 28 s on 16 vCPUs (AMD EPYC).", "Our DFT code, HSE06 single point with band energies (56 atoms, 9 k-points, bands at 3 k-points): 6.4 min on 32 vCPUs (AMD EPYC).", "Our DFT code, r²SCAN single point with band energies (56 atoms, 32 k-points, bands at 4 k-points): 45 s on 16 vCPUs (AMD EPYC).", "Our DFT code, r²SCAN DFPT Γ-point phonons, permittivity and Born charges with their ground state (56 atoms, 12 k-points, further k-points of its own for the field's response): 12 min on 16 vCPUs (AMD EPYC).", "pydefect, finite-size charge corrections, 34 runs: 2 to 16 s each on 4 vCPUs, summing to 2.3 min.", "Its runs, timed or not, include those on the perfect crystal, and the semilocal search for the defect's structures."]}}